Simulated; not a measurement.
{"formula": "LaMg14Al", "space_group": "Amm2", "property": "electric field gradients and quadrupole couplings", "method": {"name": "r²SCAN", "program": "dft", "known_error": "In our tests on 74 crystals, 83 quadrupole couplings of various elements lay typically 10% from the measured ones, and within 25% four times in five, though small ones can be far off."}, "notes": ["The gradients are for atoms at rest. Vzz is the tensor's principal value of largest size. A coupling is the size of eQVzz/h, for the isotope's tabulated quadrupole moment Q (Stone, IAEA, INDC(NDS)-0833, 2021). A site's number counts its element's sites in the structure's order."], "caution": "Some of these results are doubtful; see the notes after them.", "structure": {"cell": {"a": 10.283, "b": 6.374, "c": 11.501}, "sites": [["La", "2a", 0, 0, 0], ["Mg", "2b", 0.5, 0, 0.0117], ["Mg", "2b", 0.5, 0, 0.5098], ["Mg", "4c", 0.2308, 0, 0.3553], ["Mg", "4c", 0.2618, 0, 0.8437], ["Mg", "4d", 0, 0.2434, 0.7492], ["Mg", "4e", 0.5, 0.243, 0.2624], ["Mg", "8f", 0.2556, 0.249, 0.5999], ["Al", "2a", 0, 0, 0.5257]], "relaxed_in": "r²SCAN", "starting_structure": "a calculated one from the Alexandria database"}, "values": {"sites": {"La": {"Vzz_1e21_V_per_m2": -8.35, "asymmetry": 0.98, "isotope": "139La", "quadrupole_coupling_size_MHz": 41.6, "highest_NQR_line_MHz": 7.98}, "Mg1": {"Vzz_1e21_V_per_m2": 0.43, "asymmetry": 0.0, "isotope": "25Mg", "quadrupole_coupling_size_MHz": 2.09, "highest_NQR_line_MHz": 0.626}, "Mg2": {"Vzz_1e21_V_per_m2": 0.4, "asymmetry": 0.03, "isotope": "25Mg", "quadrupole_coupling_size_MHz": 1.94, "highest_NQR_line_MHz": 0.582}, "Mg3": {"Vzz_1e21_V_per_m2": 0.27, "asymmetry": 0.32, "isotope": "25Mg", "quadrupole_coupling_size_MHz": 1.29, "highest_NQR_line_MHz": 0.38}, "Mg4": {"Vzz_1e21_V_per_m2": -0.18, "asymmetry": 0.25, "isotope": "25Mg", "quadrupole_coupling_size_MHz": 0.848, "highest_NQR_line_MHz": 0.251}, "Mg5": {"Vzz_1e21_V_per_m2": -0.81, "asymmetry": 0.13, "isotope": "25Mg", "quadrupole_coupling_size_MHz": 3.89, "highest_NQR_line_MHz": 1.16}, "Mg6": {"Vzz_1e21_V_per_m2": 0.29, "asymmetry": 0.69, "isotope": "25Mg", "quadrupole_coupling_size_MHz": 1.39, "highest_NQR_line_MHz": 0.386}, "Mg7": {"Vzz_1e21_V_per_m2": -0.38, "asymmetry": 0.47, "isotope": "25Mg", "quadrupole_coupling_size_MHz": 1.84, "highest_NQR_line_MHz": 0.531}, "Al": {"Vzz_1e21_V_per_m2": -2.79, "asymmetry": 0.05, "Vzz_axis": "along b (towards a neighbouring La)", "isotope": "27Al", "quadrupole_coupling_size_MHz": 9.9, "highest_NQR_line_MHz": 2.97}}}, "ground_state": {"method": "r²SCAN", "program": "dft", "energy_above_hull_meV_per_atom": 81, "magnetic_order": "none"}, "notes_on_the_results": {"notes": ["By Löwdin's projections, Al's p orbital along the axis of Vzz holds 1.11 electrons, and the two across it 1.08 each on average. These counts move charge from anions to cations, so they compare only between sites with like neighbours, and to about 0.03 electron. In our tests an imbalance of under 0.2 electron followed the gradient poorly.", "At La, Mg1, Mg2, Mg3, Mg4, Mg5, Mg6 and Mg7, a coarser mesh of k-points may change the gradient by up to a quarter, or by 0.04 × 10²¹ V/m² where it is small.", "Where the asymmetry is near 1, Vzz's sign and axis say little.", "The remaining notes are on the crystal's structure and ground state.", "Learned potentials relaxed some other structures of this formula and put them higher, and DFT didn't calculate them, so one may still be lower."]}, "run_times": {"this_property": ["r²SCAN single point with electric field gradients, 2 runs (16 atoms): 13 s (256 k-points) and 32 s (480 k-points) on 16 vCPUs.", "r²SCAN single point (16 atoms, 648 k-points): 33 s on 16 vCPUs (AMD EPYC).", "Together these used 21 vCPU-minutes."]}}